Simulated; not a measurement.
{"formula": "Li2Cu5Si4O14", "space_group": "P-1", "property": "refractive index and optical absorption", "method": {"name": "r²SCAN by independent particles, moved to HSE06's gap, without excitons, local fields, phonons or spin–orbit coupling", "program": "dft", "known_error": "We have no test on magnets, and in our tests on 54 other crystals with direct gaps over 1.2 eV, it missed the refractive index measured below the gap by 3% on average."}, "notes": ["The onsets share the error of HSE06's gap. In our tests on nine magnetic oxides of copper, HSE06's gap was always wider than the measured one, by 1.4 eV on average.", "The remaining notes are on the crystal's structure and ground state.", "r²SCAN can choose the wrong magnetic order, or give one to a crystal that really has none."], "caution": "Some of these results are doubtful; see the notes after them.", "values": {"refractive_index_at_long_wavelengths": 1.77, "electronic_permittivity": 3.14, "refractive_index_at_589_nm": 1.81, "refractive_index_at_589_nm_by_polarisation": {"at 31° from b": 1.7, "at 61° from b": 1.85, "at 44° from a": 1.87}, "birefringence_at_long_wavelengths": 0.142, "birefringence_at_589_nm": 0.166, "abbe_number": 30, "onset_of_direct_absorption_at_1_per_μm_eV": 4.12, "onset_above_band_gap_eV": 0.04, "onset_of_direct_absorption_at_10_per_μm_eV": 4.31, "direct_absorption_at_589_nm_per_μm": 0, "efficiency_of_an_ideal_solar_cell_0.5_μm_thick_by_direct_absorption_percent": 0.0}, "structure": {"cell": {"a": 5.455, "b": 7.409, "c": 7.764, "alpha": 114.82, "beta": 90.16, "gamma": 106.26}, "sites": [["Li", "2i", 0.2341, 0.1097, 0.4483], ["Cu", "1a", 0, 0, 0], ["Cu", "2i", 0.0799, 0.3888, 0.8147], ["Cu", "2i", 0.3328, 0.4238, 0.2868], ["Si", "2i", 0.1997, 0.7853, 0.5975], ["Si", "2i", 0.4961, 0.2277, 0.8589], ["O", "2i", 0.0312, 0.1854, 0.2661], ["O", "2i", 0.1046, 0.8241, 0.4214], ["O", "2i", 0.2091, 0.6495, 0.0394], ["O", "2i", 0.2893, 0.5824, 0.5459], ["O", "2i", 0.3025, 0.2272, 0.018], ["O", "2i", 0.4098, 0.3366, 0.7324], ["O", "2i", 0.4643, 0.9831, 0.7165]], "relaxed_in": "r²SCAN", "starting_structure": "a measured one from the Crystallography Open Database"}, "ground_state": {"method": "r²SCAN", "program": "dft", "energy_above_hull_meV_per_atom": 42, "magnetic_order": "antiferromagnetic"}, "notes_on_the_results": {"notes": ["Every transition is moved up by 2.45 eV, which makes the least direct gap 4.10 eV, as in HSE06. The band gap in HSE06 is 4.08 eV, and without phonons nothing is absorbed between the two.", "The transition across r²SCAN's least direct gap is weak: its Kane energy 2|p|²/m is 0.01 eV, as a mean over polarisations. No transition at that point up to 3.0 eV higher has a mean Kane energy of 1 eV.", "Some polarisation reaches 1 per μm at 4.10 eV, and at 4.20 eV all of them do, a spread of 0.10 eV. The first polarisation lies at 36° from c and the last at 34° from b, 71° apart.", "Up to 11 eV, the mean ε₂, smoothed, has peaks of 1.7 at 4.5 eV, 0.99 at 5.9 eV, 1.6 at 7.3 eV and 2.3 at 10.6 eV.", "The shift exceeds the gap that it corrects, so the strength of the absorption near the edge is uncertain. Where that absorption is strong, the index is uncertain too, even at long wavelengths. In a magnet one shift for all transitions is crude, and those within an ion's own shell, which colour many such crystals, are missing.", "The remaining notes are on the crystal's structure and ground state.", "Without a U, the gap in r²SCAN of a compound with moments on an open d shell can be several times too narrow."]}, "run_times": {"this_property": ["HSE06 single point with band energies (50 atoms, 18 k-points, bands at 8 k-points, spin-polarised): 2.4 min on 32 vCPUs (AMD EPYC).", "r²SCAN single point with independent-particle optics, 2 runs (50 atoms, 80 k-points, spin-polarised): 89 s (1 k-point for the optics, 66 empty bands) and 43 min (127 empty bands) on 16 vCPUs (AMD EPYC).", "Together these used 13 vCPU-hours."]}}